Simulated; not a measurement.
{"formula": "Sc2C", "space_group": "P-3m1", "property": "orbital make-up of the electronic states", "method": {"name": "r²SCAN, with Löwdin's projections of the states", "program": "our DFT code", "known_error": "In our tests on 61 crystals, our DFT code and VASP agreed within 0.05 eV on a centre and 1 point on a share nine times in ten, but another choice of orbitals often changes a share by 10 to 60% of itself, and typically moves a centre by 0.1 eV, or by 0.3 for an early metal's d and 0.7 for a metal's p."}, "notes": ["Our DFT code projects the states on free atoms' orbitals, made orthogonal by Löwdin's method, and our own script averages over energy, so counts and shares are approximate.", "A shell's centre is the mean energy of the middle 80% of its filled states, over all its element's atoms, and its marks are the means around their 10% and 90% points. Its count includes its share of the bonds, so a formally empty shell has one too.", "Energies are from the Fermi level, and states are counted down to −17 eV. A shell may have gaps between its marks, so its centre is a mean and needn't be a level. Weight in a distant band can pull a mark far out, and the centre too.", "Densities of states are of both spins, and are converged to about 5%, except beside narrow peaks and in dips. Those at the Fermi level are averaged over about 0.1 eV, so beside a steep edge they take in its tail.", "The rest of the states lies in shells that aren't named, such as most elements' outer s, or in no orbital, as between the atoms. Most metals' empty p shells aren't projected on, so their neighbours' counts and shares take in part of that weight.", "The d shell of Sc is wide enough to take in part of the neighbours' states, so its weight in the filled states and at the Fermi level can be too high.", "The remaining notes are on the crystal's structure and ground state.", "A real form can lie above another if it is made at high pressure or temperature. DFT can also misrank two forms, as r²SCAN puts rutile above anatase, and hcp Co above bcc."], "caution": "The crystal's structure or ground state is in some doubt; see the notes after the results.", "values": {"filled_shells": {"Sc 3d": {"electrons_per_atom": 1.7, "centre_eV": -1.81, "lower_mark_eV": null, "upper_mark_eV": -0.3}, "C 2p": {"electrons_per_atom": 3.5, "centre_eV": -2.25, "lower_mark_eV": -3.5, "upper_mark_eV": -1.2}}, "states_at_the_fermi_level_per_eV_per_atom": 0.45, "mean_states_per_eV_per_atom_in_ranges_from_the_fermi_level": {"−1.5 to 0 eV": 0.59, "−0.3 to 0 eV": 0.53, "0 to 0.3 eV": 0.4, "0 to 1.5 eV": 0.66}, "shares_at_the_fermi_level_percent": {"Sc 3d": 81, "C 2p": 4, "the rest": 16}, "states_at_the_fermi_level_per_eV_per_atom_of_its_element": {"Sc 3d": 0.54, "C 2p": 0.048}}, "structure": {"cell": {"a": 3.338, "c": 5.611}, "sites": [["Sc", "2d", "1/3", "2/3", 0.2185], ["C", "1a", 0, 0, 0]], "relaxed_in": "r²SCAN", "starting_structure": "a calculated one from the Materials Project"}, "ground_state": {"method": "r²SCAN", "program": "our DFT code", "energy_above_hull_meV_per_atom": 25, "magnetic_order": "antiferromagnetic"}, "notes_on_the_results": {"notes": ["Part of Sc 3d lies far down, among the s bands, which pull its lower mark down to −6.3 eV, so that isn't given as a value.", "Within 1.5 eV of the Fermi level the density of states, per eV and atom and averaged over about 0.1 eV, is highest (1.44) at −1.45 eV. It stays above half of that from −2.43 to −1.38 eV. Within 1.5 eV of the Fermi level it is lowest (0.19) at −1.20 eV.", "The remaining notes are on the crystal's structure and ground state.", "The crystal lies 25 meV per atom above another structure of this formula, one built by analogy with a form of Lu₂C, in space group R-3m.", "Only some starts reach its moments, and DFT often gives such a metal moments that the real one lacks, so this one's may not be real."]}, "run_times": {"this_property": ["Our DFT code, r²SCAN single point with density of states (6 atoms, 576 k-points, 3,174-point k-mesh for the density of states, spin-polarised): 9 s on 16 vCPUs (AMD EPYC)."]}}